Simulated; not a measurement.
{"formula": "Tb2Te3", "space_group": "Fddd", "property": "refractive index and optical absorption", "method": {"name": "r²SCAN+rVV10 by independent particles, moved to HSE06's gap, without excitons, local fields, phonons or spin–orbit coupling", "program": "our DFT code", "known_error": "We have no test with 4f electrons held in the core, and in our tests on 54 other crystals with direct gaps over 1.2 eV, it missed the refractive index measured below the gap by 3% on average."}, "notes": ["If p, d or f levels of Te form a band edge, spin–orbit coupling mixes them, which can brighten a weak or forbidden transition, though not one that parity forbids, and can shrink the spread between polarisations. The 4f electrons of Tb are held in the core, so every transition from or to them is missing, and the real crystal can absorb light below these onsets.", "The onsets share the error of HSE06's gap. In our tests on six semiconductors with 4f electrons in the core, HSE06's gap was narrower than the measured one, mostly an edge of absorption, by 0.35 eV on average and by up to 0.6.", "The remaining notes are on the crystal's structure and ground state.", "Tb is calculated as trivalent, with its 4f electrons held in the core, so their moment and levels are left out. Its PAW file is pslibrary's, regenerated with an added f projector that was set by agreement with VASP.", "Without spin–orbit coupling, a narrow gap in r²SCAN+rVV10 of a compound of Sb, Te, Hg or Tl can be too wide as well as too narrow.", "With spin–orbit coupling a gap in r²SCAN+rVV10 is usually too narrow, so it needn't be nearer the real one than the gap without.", "The ground state's values with spin–orbit coupling are our DFT code's without it, plus the changes that VASP finds in r²SCAN, since our DFT code can't add it with our PAW files that hold 4f electrons in the core."], "caution": "Some of these results are doubtful; see the notes after them.", "values": {"refractive_index_at_long_wavelengths": 2.93, "electronic_permittivity": 8.61, "refractive_index_at_589_nm": 3.91, "refractive_index_at_589_nm_by_polarisation": {"along a": 3.99, "along b": 3.85, "along c": 3.88}, "birefringence_at_long_wavelengths": 0.01, "birefringence_at_589_nm": 0.138, "abbe_number": null, "onset_of_direct_absorption_at_1_per_μm_eV": 1.96, "onset_above_band_gap_eV": 0.9, "onset_of_direct_absorption_at_10_per_μm_eV": 2.2, "direct_absorption_at_589_nm_per_μm": 2.1, "efficiency_of_an_ideal_solar_cell_0.5_μm_thick_by_direct_absorption_percent": 11.6}, "structure": {"origin_choice": 2, "cell": {"a": 8.693, "b": 12.268, "c": 26.047}, "sites": [["Tb", "16g", 0.125, 0.125, 0.042], ["Tb", "16g", 0.125, 0.125, 0.3755], ["Te", "16e", 0.3776, 0.125, 0.125], ["Te", "32h", 0.1244, 0.3759, 0.2082]], "relaxed_in": "r²SCAN+rVV10", "starting_structure": "a calculated one from the Materials Project"}, "ground_state": {"method": "r²SCAN+rVV10", "program": "our DFT code", "energy_above_hull_meV_per_atom": 0, "magnetic_order_without_4f_moments": "none"}, "notes_on_the_results": {"notes": ["Every transition is moved up by 0.29 eV, which makes the least direct gap 1.07 eV, as in HSE06. That is also its band gap, to within 0.02 eV.", "The transition across r²SCAN+rVV10's least direct gap, at Γ, is forbidden or nearly so: its Kane energy 2|p|²/m is under 0.01 eV. The first transition at that point whose mean Kane energy is 1 eV or more lies 1.15 eV higher.", "Direct absorption that is under 1 per μm, but can still matter in a thick piece, begins at the least direct gap of 1.07 eV.", "Some polarisation reaches 1 per μm at 1.83 eV, and at 2.09 eV all of them do, a spread of 0.26 eV. By axis, it is first reached at 1.83 eV along a, 2.08 eV along b and 2.09 eV along c.", "Up to 8 eV, the mean ε₂, smoothed by 0.1 eV, has peaks of 12 at 2.6 eV and 9.1 at 5.8 eV.", "Light of 589 nm lies above the direct gap, so the index there is the real part of a complex one, which we haven't tested and which can change fast with the wavelength. The mean index rises by 0.3189 from 656 to 486 nm, for an Abbe number of 9.2, which doesn't count, since the crystal absorbs at or near those wavelengths.", "Sunlight (AM1.5G) offers 45.1 mA/cm² above the band gap of 1.06 eV, of which a film 500 nm thick on a mirror, with no reflection at its front, absorbs 16.9. With only the radiative loss of a perfect absorber with that gap, a film's efficiency would be 11.6%.", "Spin–orbit coupling, which is left out, narrows the least direct gap by an estimated 0.31 eV, and may move the onsets by as much. The absorption at 589 nm could then be much stronger. A solar cell's efficiency could be far from this one.", "The remaining notes are on the crystal's structure and ground state.", "Learned potentials relaxed some other structures of this formula and put them higher, and DFT didn't calculate them, so one may still be lower.", "The ground state's band edges weren't searched for again with spin–orbit coupling, so its gap with that may be too wide."]}, "run_times": {"this_property": ["Our DFT code, HSE06 single point with band energies (20 atoms, 25 k-points, bands at 3 k-points): 6.8 min on 32 vCPUs (AMD EPYC).", "Our DFT code, r²SCAN+rVV10 single point with independent-particle optics (20 atoms, 48 k-points, 24-point k-mesh for the optics, 298 bands, k·p interpolation between the k-points): 77 s on 16 vCPUs (AMD EPYC).", "Our DFT code, r²SCAN+rVV10 single point with independent-particle optics (20 atoms, 48 k-points, 1 k-point for the optics, 74 empty bands): 38 s on 16 vCPUs (AMD EPYC).", "Together these used 4.2 vCPU-hours."]}}